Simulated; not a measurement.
{"formula": "C20H13N3OS", "space_group": "P-1", "property": "effective masses", "method": {"name": "r²SCAN+rVV10 without spin–orbit coupling or phonons, as the bare bands' conductivity masses, averaged over each edge's carriers at 300 K", "program": "The DFT code and BoltzTraP2 26.3.1"}, "notes": ["A carrier's mass is the harmonic mean over directions.", "The distance to the next band is the least at one k-point, among the states within 0.1 eV of the edge.", "Values are capped at 50 mₑ. A heavier mass is only rough, and the interpolation's noise can make it far too light.", "Coordinates of k are in the reciprocal axes of the conventional cell."], "caution": "The crystal's structure or ground state is in some doubt; see the notes after the results.", "structure": {"cell": {"a": 8.77, "b": 8.965, "c": 10.227, "alpha": 112.13, "beta": 91.66, "gamma": 91.9}, "sites": [["C", "2i", 0.0172, 0.2297, 0.1462], ["C", "2i", 0.0275, 0.5262, 0.2533], ["C", "2i", 0.0763, 0.3814, 0.1572], ["C", "2i", 0.091, 0.6813, 0.2578], ["C", "2i", 0.088, 0.4885, 0.6559], ["C", "2i", 0.1009, 0.8205, 0.3824], ["C", "2i", 0.0975, 0.7893, 0.7699], ["C", "2i", 0.1496, 0.6934, 0.136], ["C", "2i", 0.1513, 0.6442, 0.6689], ["C", "2i", 0.1634, 0.9391, 0.7822], ["C", "2i", 0.1729, 0.9614, 0.3862], ["C", "2i", 0.2212, 0.8346, 0.1382], ["C", "2i", 0.2279, 0.0639, 0.7888], ["C", "2i", 0.2376, 0.968, 0.2652], ["C", "2i", 0.3186, 0.1935, 0.7804], ["C", "2i", 0.3921, 0.461, 0.8625], ["C", "2i", 0.4058, 0.1086, 0.1679], ["C", "2i", 0.4258, 0.1569, 0.6745], ["C", "2i", 0.4822, 0.72, 0.3351], ["C", "2i", 0.5015, 0.4358, 0.7617], ["H", "2i", 0.0618, 0.1234, 0.0675], ["H", "2i", 0.0562, 0.8169, 0.4785], ["H", "2i", 0.1382, 0.5901, 0.0369], ["H", "2i", 0.1637, 0.3836, 0.0848], ["H", "2i", 0.1829, 0.0677, 0.4827], ["H", "2i", 0.2637, 0.8398, 0.0415], ["H", "2i", 0.3338, 0.1129, 0.0801], ["H", "2i", 0.3781, 0.5814, 0.9405], ["H", "2i", 0.3983, 0.7444, 0.4155], ["H", "2i", 0.4349, 0.0326, 0.6038], ["H", "2i", 0.4261, 0.4644, 0.239], ["H", "2i", 0.4754, 0.003, 0.1306], ["H", "2i", 0.4813, 0.2163, 0.2112], ["O", "2i", 0.3167, 0.1073, 0.2816], ["N", "2i", 0.1534, 0.3667, 0.5549], ["N", "2i", 0.2623, 0.6358, 0.5791], ["N", "2i", 0.3017, 0.3445, 0.8739], ["S", "2i", 0.2797, 0.4469, 0.4877]], "relaxed_in": "r²SCAN+rVV10", "starting_structure": "a measured one from the Crystallography Open Database"}, "values": {"electron_mass_mₑ": 7.5, "electron_masses_by_direction_mₑ": {"at 22° from b": 4.1, "at 9° from [1−1−1]": 9.6, "at 11° from [101]": 21}, "electron_density_of_states_mass_mₑ": 8.6, "effective_density_of_conduction_states_at_300_K_per_cm3": 6.3e+20, "conduction_bottom_at": "zone-boundary point k = (0.5, −0.5, 0.5)", "distance_to_the_next_conduction_band_eV": 0.0, "hole_mass_mₑ": 4.5, "hole_masses_by_direction_mₑ": {"along [110]": 1.6, "at 14° from the normal to the ab plane": 21, "at 15° from [1−10]": "over 50"}, "hole_density_of_states_mass_mₑ": 7.9, "effective_density_of_valence_states_at_300_K_per_cm3": 5.6e+20, "valence_top_at": "zone-boundary point k = (0.5, 0, 0)", "distance_to_the_next_valence_band_eV": 0.0}, "ground_state": {"method": "r²SCAN+rVV10", "program": "dft", "energy_above_hull_meV_per_atom": 297, "magnetic_order": "none"}, "notes_on_the_results": {"notes": ["Holes, whose edge lies at the zone-boundary point k = (0.5, 0, 0): 1.64 mₑ along [110], 21.2 at 14° from the normal to the ab plane and 62 at 15° from [1−10], with a harmonic mean of 4.46. Their density-of-states mass, with all bands and valleys, is 7.89 mₑ. At the edge's own wavevector, the next band lies 0.08 eV lower. Among the states within 0.1 eV of the edge, that vertical distance falls to zero.", "The remaining notes are on the crystal's structure and ground state.", "Its volume ends 6% smaller than in the measured structure from which it began. The calculation leaves out thermal and zero-point expansion.", "In our tests on crystals of molecules, so narrow a gap in r²SCAN+rVV10 was typically 25 to 40% narrower than HSE06's, which may itself be too narrow."], "on_the_method": {"known_error": "We have no test on crystals of molecules or on bands as narrow as its electrons' and holes', whose masses depend strongly on the functional, and whose real carriers often hop as small polarons."}}, "run_times": {"this_property": ["r²SCAN+rVV10 single point with band energies, 6 runs (76 atoms, 18 k-points): from 15 s (bands at 1 k-point) to 3.0 min (bands at 320 k-points) on 16 vCPUs (Intel Xeon), summing to 8.3 min.", "BoltzTraP2, band interpolation and Boltzmann transport (76 atoms, 4 bands, 548 irreducible k-points): 5 s on 4 vCPUs (Intel Xeon).", "Together these used 2.2 vCPU-hours."]}}